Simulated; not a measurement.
{"series": "Wet etching of Ge(GeH₃)₃–GeH₃, with 3 further water molecules", "what_changes": "the etchant", "about": "These values are gathered from the members' own records, and the series may have further members that aren't given here. A pair of members is compared in the methods that have both. The methods disagree on it if two put it in opposite orders, each by more than any stated margin, and it's otherwise too close to tell if one is within that margin. Signs are counted likewise. A percentage is null where the mean size is within the margin. Agreement between methods doesn't show that they're right.", "quantities": [{"quantity": "the free-energy barrier at 25 °C, in kJ/mol, as the largest rise from the separate reactants, their complex or an intermediate", "methods_and_checks": ["Each cluster is a free molecule, whose name gives the bond that breaks after a dash, or as atoms 1 and 2 of its SMILES, and one step's rate isn't a film's etch rate. The functionals' values are def2-TZVPD single points by PySCF 2.15.1, in SMD water unless another continuum is named, on B3LYP-D4's structures, which a learned potential proposed, and with B3LYP-D4's vibrations. Any CCSD(T) is Psi4 1.11's DLPNO, with MP2's correction to the basis limit and ωB97M-V's solvation. The separate reactants are the cluster alone, and the etchant with its waters, each at 1 mol/L but for water, which is pure. Every method's barrier is along the path whose top is the lowest found by ωB97M-V, though it may start from a minimum beside that path, and every method's highest free energy is on that same path, which needn't be the lowest by the other methods. These calculations missed their check against measurements. ωB97M-V's barriers are 13 kJ/mol (17%) off on average for molecules in water, and order 49 of 53 clearly different pairs rightly, but its differences are about as far off as the measured ones are large. Against films' etch rates it's 27 kJ/mol (30%) off for Si, Ge and their compounds, and 44 (54%) too low for metals' oxides. It orders only 24 of 35 clear pairs of films rightly, and wrongly makes nitride faster than silica in dilute HF, and Ge slower than Si in H₂O₂.", {"for": ["OH⁻", "H₃O⁺ (hydrolysis)", "water, helped by H₃PO₄", "water, helped by NH₃", "OH⁻ with N(CH₃)₄⁺"], "about": "Water's own path also runs in such a bath, so a barrier above water's doesn't mean that this etchant slows the step."}, {"for": ["HF with H₃O⁺", "F⁻ with NH₄⁺", "HF₂⁻ with NH₄⁺", "OH⁻ with N(CH₃)₄⁺", "H₂O₂ with HF, as an oxidant", "H₂O₂ with F⁻, as an oxidant", "H₂O₂ with NH₃, as an oxidant", "H₂O₂ with HCl, as an oxidant", "peracetic acid with HF, as an oxidant", "H₂SO₅, as an oxidant"], "about": "The etchant's parts start together, and the cost of bringing them together from a dilute bath is left out."}, {"for": ["H₂O₂, as an oxidant", "HO₂⁻, as an oxidant", "peracetic acid, as an oxidant", "H₂O₂ with HF, as an oxidant", "H₂O₂ with F⁻, as an oxidant", "H₂O₂ with NH₃, as an oxidant", "H₂O₂ with HCl, as an oxidant", "peracetic acid with HF, as an oxidant", "H₂SO₅, as an oxidant"], "about": "In our oxidations by peroxides, ωB97M-V is on average 14 kJ/mol (about 12% of the barrier) above CCSD(T) at 100 highest saddles whose O–O is over 1.7 Å, by up to 49, but on average level with it at 292 shorter ones. So a barrier with a long O–O is probably too high, and its choice between two mechanisms with unlike O–O lengths is unreliable."}, {"for": ["H₂O₂, as an oxidant", "HO₂⁻, as an oxidant", "peracetic acid, as an oxidant", "H₂O₂ with HF, as an oxidant", "H₂O₂ with F⁻, as an oxidant", "H₂O₂ with NH₃, as an oxidant", "H₂O₂ with HCl, as an oxidant", "peracetic acid with HF, as an oxidant", "H₂SO₅, as an oxidant", "ClO⁻, as an oxidant"], "about": "The products' complex is the lowest oxidised form that was found, which may lie further steps beyond the last saddle."}, {"for": ["ClO⁻, as an oxidant"], "about": "The search sought only the transfer of the oxidant's O, and not of its Cl, which may be much faster."}], "members": [{"member": "water", "note": "Direct. Its record lists a doubt.", "ωB97M-V": 184.3, "PBE0-D3(BJ)": 187.8, "r²SCAN-D4": 183.1, "LC-ωPBE-D3(BJ)": 199.2, "ωB97M-V in C-PCM": 217.4}, {"member": "OH⁻", "note": "Direct.", "ωB97M-V": 121.6, "PBE0-D3(BJ)": 118.8, "r²SCAN-D4": 105.0, "LC-ωPBE-D3(BJ)": 132.0, "ωB97M-V in C-PCM": 115.1}, {"member": "H₃O⁺ (hydrolysis)", "note": "Direct.", "ωB97M-V": 193.5, "PBE0-D3(BJ)": 188.9, "r²SCAN-D4": 183.9, "LC-ωPBE-D3(BJ)": 195.8, "ωB97M-V in C-PCM": 225.8}, {"member": "HF", "note": "Direct.", "ωB97M-V": 175.0, "PBE0-D3(BJ)": 182.4, "r²SCAN-D4": 171.6, "LC-ωPBE-D3(BJ)": 188.6, "ωB97M-V in C-PCM": 193.1}, {"member": "F⁻", "note": "Direct.", "ωB97M-V": 169.9, "PBE0-D3(BJ)": 178.3, "r²SCAN-D4": 160.7, "LC-ωPBE-D3(BJ)": 185.8, "ωB97M-V in C-PCM": 164.6}, {"member": "HF₂⁻", "note": "Direct.", "ωB97M-V": 179.4, "PBE0-D3(BJ)": 182.6, "r²SCAN-D4": 175.5, "LC-ωPBE-D3(BJ)": 199.8, "ωB97M-V in C-PCM": 187.7}, {"member": "HF with H₃O⁺", "note": "Dissociative. Its zero leaves out the coming together of HF and H₃O⁺ from a dilute bath, whose free energy is +21 kJ/mol by ωB97M-V at 1 mol/L, from three waters round each.", "ωB97M-V": 172.7, "PBE0-D3(BJ)": 169.4, "r²SCAN-D4": 163.6, "LC-ωPBE-D3(BJ)": 174.5, "ωB97M-V in C-PCM": 206.0}, {"member": "F⁻ with NH₄⁺", "note": "Direct. Its zero leaves out the coming together of F⁻ and NH₄⁺ from a dilute bath, whose free energy is −6 kJ/mol by ωB97M-V at 1 mol/L, from three waters round each.", "ωB97M-V": 180.4, "PBE0-D3(BJ)": 180.5, "r²SCAN-D4": 175.1, "LC-ωPBE-D3(BJ)": 195.6, "ωB97M-V in C-PCM": 181.5}, {"member": "HF₂⁻ with NH₄⁺", "note": "Direct. Its zero leaves out the coming together of HF₂⁻ and NH₄⁺ from a dilute bath, whose free energy is +11 kJ/mol by ωB97M-V at 1 mol/L, from three waters round each.", "ωB97M-V": 167.1, "PBE0-D3(BJ)": 174.4, "r²SCAN-D4": 168.4, "LC-ωPBE-D3(BJ)": 184.7, "ωB97M-V in C-PCM": 177.2}, {"member": "water, helped by H₃PO₄", "note": "Direct. Its record lists a doubt.", "ωB97M-V": 176.7, "PBE0-D3(BJ)": 181.5, "r²SCAN-D4": 182.2, "LC-ωPBE-D3(BJ)": 189.7, "ωB97M-V in C-PCM": 196.4}, {"member": "water, helped by NH₃", "note": "Direct.", "ωB97M-V": 152.9, "PBE0-D3(BJ)": 140.7, "r²SCAN-D4": 128.0, "LC-ωPBE-D3(BJ)": 153.7, "ωB97M-V in C-PCM": 156.4}, {"member": "OH⁻ with N(CH₃)₄⁺", "note": "Direct. Its zero leaves out the coming together of C₄H₁₂N⁺ and OH⁻ from a dilute bath, whose free energy is +6 kJ/mol by ωB97M-V at 1 mol/L, from three waters round each.", "ωB97M-V": 110.1, "PBE0-D3(BJ)": 106.8, "r²SCAN-D4": 105.3, "LC-ωPBE-D3(BJ)": 118.0, "ωB97M-V in C-PCM": 106.9}, {"member": "NH₂O⁻", "note": "Direct.", "ωB97M-V": 138.6, "PBE0-D3(BJ)": 140.5, "r²SCAN-D4": 129.3, "LC-ωPBE-D3(BJ)": 150.5, "ωB97M-V in C-PCM": 145.6}, {"member": "H₂O₂, as an oxidant", "note": "Oxidation in one step. Its record lists a doubt.", "ωB97M-V": 174.1, "PBE0-D3(BJ)": 164.4, "LC-ωPBE-D3(BJ)": 196.4, "ωB97M-V in C-PCM": 179.6}, {"member": "HO₂⁻, as an oxidant", "note": "Oxidation in several steps.", "ωB97M-V": 126.0, "PBE0-D3(BJ)": 120.3, "r²SCAN-D4": 91.3, "LC-ωPBE-D3(BJ)": 163.4, "ωB97M-V in C-PCM": 114.5}, {"member": "peracetic acid, as an oxidant", "note": "Oxidation in one step. Its record lists a doubt.", "ωB97M-V": 150.0, "PBE0-D3(BJ)": 130.0, "r²SCAN-D4": 94.1, "LC-ωPBE-D3(BJ)": 176.0, "ωB97M-V in C-PCM": 173.4}, {"member": "H₂O₂ with HF, as an oxidant", "note": "Oxidation in one step. Its zero leaves out the coming together of HF and H₂O₂ from a dilute bath, whose free energy is +10 kJ/mol by ωB97M-V at 1 mol/L, from three waters round each. Its record lists a doubt.", "ωB97M-V": 165.2, "PBE0-D3(BJ)": 141.7, "r²SCAN-D4": 101.3, "LC-ωPBE-D3(BJ)": 192.1, "ωB97M-V in C-PCM": 174.1}, {"member": "H₂O₂ with F⁻, as an oxidant", "note": "Oxidation in one step. Its zero leaves out the coming together of F⁻ and H₂O₂ from a dilute bath, whose free energy is −6 kJ/mol by ωB97M-V at 1 mol/L, from three waters round each.", "ωB97M-V": 177.7, "PBE0-D3(BJ)": 165.5, "r²SCAN-D4": 133.7, "LC-ωPBE-D3(BJ)": 205.7, "ωB97M-V in C-PCM": 166.1}, {"member": "H₂O₂ with NH₃, as an oxidant", "note": "Oxidation in one step. Its zero leaves out the coming together of NH₃ and H₂O₂ from a dilute bath, whose free energy is +3 kJ/mol by ωB97M-V at 1 mol/L, from three waters round each.", "ωB97M-V": 140.1, "PBE0-D3(BJ)": 124.8, "r²SCAN-D4": 91.9, "LC-ωPBE-D3(BJ)": 164.3, "ωB97M-V in C-PCM": 155.6}, {"member": "H₂O₂ with HCl, as an oxidant", "note": "Oxidation in one step. Its zero leaves out the coming together of Cl⁻, H₃O⁺ and H₂O₂ from a dilute bath, whose free energy is +42 kJ/mol by ωB97M-V at 1 mol/L, from three waters round each.", "ωB97M-V": 145.5, "PBE0-D3(BJ)": 128.6, "r²SCAN-D4": 93.4, "LC-ωPBE-D3(BJ)": 172.5, "ωB97M-V in C-PCM": 153.5}, {"member": "peracetic acid with HF, as an oxidant", "note": "Oxidation in one step. Its zero leaves out the coming together of C₂H₄O₃ and HF from a dilute bath, whose free energy is +7 kJ/mol by ωB97M-V at 1 mol/L, from three waters round each. Its record lists a doubt.", "ωB97M-V": 151.5, "PBE0-D3(BJ)": 130.7, "r²SCAN-D4": 98.8, "LC-ωPBE-D3(BJ)": 177.0, "ωB97M-V in C-PCM": 162.5}, {"member": "H₂SO₅, as an oxidant", "note": "Oxidation in one step. Its zero leaves out the coming together of HSO₅⁻ and H₃O⁺ from a dilute bath, whose free energy is +20 kJ/mol by ωB97M-V at 1 mol/L, from three waters round each. Its record lists a doubt.", "ωB97M-V": 142.5, "PBE0-D3(BJ)": 124.6, "r²SCAN-D4": 95.8, "LC-ωPBE-D3(BJ)": 163.5, "ωB97M-V in C-PCM": 157.8}, {"member": "ClO⁻, as an oxidant", "note": "Oxidation in one step.", "ωB97M-V": 111.9, "PBE0-D3(BJ)": 101.5, "r²SCAN-D4": 76.8, "LC-ωPBE-D3(BJ)": 139.8, "ωB97M-V in C-PCM": 114.7}]}, {"quantity": "the path's highest free energy above the separate reactants at 25 °C, in kJ/mol", "methods_and_checks": ["Each cluster is a free molecule, whose name gives the bond that breaks after a dash, or as atoms 1 and 2 of its SMILES, and one step's rate isn't a film's etch rate. The functionals' values are def2-TZVPD single points by PySCF 2.15.1, in SMD water unless another continuum is named, on B3LYP-D4's structures, which a learned potential proposed, and with B3LYP-D4's vibrations. Any CCSD(T) is Psi4 1.11's DLPNO, with MP2's correction to the basis limit and ωB97M-V's solvation. The separate reactants are the cluster alone, and the etchant with its waters, each at 1 mol/L but for water, which is pure. Every method's barrier is along the path whose top is the lowest found by ωB97M-V, though it may start from a minimum beside that path, and every method's highest free energy is on that same path, which needn't be the lowest by the other methods. These calculations missed their check against measurements. ωB97M-V's barriers are 13 kJ/mol (17%) off on average for molecules in water, and order 49 of 53 clearly different pairs rightly, but its differences are about as far off as the measured ones are large. Against films' etch rates it's 27 kJ/mol (30%) off for Si, Ge and their compounds, and 44 (54%) too low for metals' oxides. It orders only 24 of 35 clear pairs of films rightly, and wrongly makes nitride faster than silica in dilute HF, and Ge slower than Si in H₂O₂.", {"for": ["OH⁻", "H₃O⁺ (hydrolysis)", "water, helped by H₃PO₄", "water, helped by NH₃", "OH⁻ with N(CH₃)₄⁺"], "about": "Water's own path also runs in such a bath, so a barrier above water's doesn't mean that this etchant slows the step."}, {"for": ["HF with H₃O⁺", "F⁻ with NH₄⁺", "HF₂⁻ with NH₄⁺", "OH⁻ with N(CH₃)₄⁺", "H₂O₂ with HF, as an oxidant", "H₂O₂ with F⁻, as an oxidant", "H₂O₂ with NH₃, as an oxidant", "H₂O₂ with HCl, as an oxidant", "peracetic acid with HF, as an oxidant", "H₂SO₅, as an oxidant"], "about": "The etchant's parts start together, and the cost of bringing them together from a dilute bath is left out."}, {"for": ["H₂O₂, as an oxidant", "HO₂⁻, as an oxidant", "peracetic acid, as an oxidant", "H₂O₂ with HF, as an oxidant", "H₂O₂ with F⁻, as an oxidant", "H₂O₂ with NH₃, as an oxidant", "H₂O₂ with HCl, as an oxidant", "peracetic acid with HF, as an oxidant", "H₂SO₅, as an oxidant"], "about": "In our oxidations by peroxides, ωB97M-V is on average 14 kJ/mol (about 12% of the barrier) above CCSD(T) at 100 highest saddles whose O–O is over 1.7 Å, by up to 49, but on average level with it at 292 shorter ones. So a barrier with a long O–O is probably too high, and its choice between two mechanisms with unlike O–O lengths is unreliable."}, {"for": ["H₂O₂, as an oxidant", "HO₂⁻, as an oxidant", "peracetic acid, as an oxidant", "H₂O₂ with HF, as an oxidant", "H₂O₂ with F⁻, as an oxidant", "H₂O₂ with NH₃, as an oxidant", "H₂O₂ with HCl, as an oxidant", "peracetic acid with HF, as an oxidant", "H₂SO₅, as an oxidant", "ClO⁻, as an oxidant"], "about": "The products' complex is the lowest oxidised form that was found, which may lie further steps beyond the last saddle."}, {"for": ["ClO⁻, as an oxidant"], "about": "The search sought only the transfer of the oxidant's O, and not of its Cl, which may be much faster."}], "members": [{"member": "water", "ωB97M-V": 184.3, "PBE0-D3(BJ)": 187.8, "r²SCAN-D4": 183.1, "LC-ωPBE-D3(BJ)": 199.2, "ωB97M-V in C-PCM": 217.4}, {"member": "OH⁻", "ωB97M-V": 121.6, "PBE0-D3(BJ)": 118.8, "r²SCAN-D4": 105.0, "LC-ωPBE-D3(BJ)": 132.0, "ωB97M-V in C-PCM": 115.1}, {"member": "H₃O⁺ (hydrolysis)", "ωB97M-V": 193.5, "PBE0-D3(BJ)": 188.9, "r²SCAN-D4": 183.9, "LC-ωPBE-D3(BJ)": 195.8, "ωB97M-V in C-PCM": 225.8}, {"member": "HF", "ωB97M-V": 175.0, "PBE0-D3(BJ)": 182.4, "r²SCAN-D4": 171.6, "LC-ωPBE-D3(BJ)": 188.6, "ωB97M-V in C-PCM": 193.1}, {"member": "F⁻", "ωB97M-V": 169.9, "PBE0-D3(BJ)": 178.3, "r²SCAN-D4": 160.7, "LC-ωPBE-D3(BJ)": 185.8, "ωB97M-V in C-PCM": 164.6}, {"member": "HF₂⁻", "ωB97M-V": 179.4, "PBE0-D3(BJ)": 182.6, "r²SCAN-D4": 175.5, "LC-ωPBE-D3(BJ)": 199.8, "ωB97M-V in C-PCM": 187.7}, {"member": "HF with H₃O⁺", "ωB97M-V": 172.7, "PBE0-D3(BJ)": 169.4, "r²SCAN-D4": 163.6, "LC-ωPBE-D3(BJ)": 174.5, "ωB97M-V in C-PCM": 206.0}, {"member": "F⁻ with NH₄⁺", "ωB97M-V": 180.4, "PBE0-D3(BJ)": 180.5, "r²SCAN-D4": 175.1, "LC-ωPBE-D3(BJ)": 195.6, "ωB97M-V in C-PCM": 181.5}, {"member": "HF₂⁻ with NH₄⁺", "ωB97M-V": 167.1, "PBE0-D3(BJ)": 174.4, "r²SCAN-D4": 168.4, "LC-ωPBE-D3(BJ)": 184.7, "ωB97M-V in C-PCM": 177.2}, {"member": "water, helped by H₃PO₄", "ωB97M-V": 176.7, "PBE0-D3(BJ)": 181.5, "r²SCAN-D4": 182.2, "LC-ωPBE-D3(BJ)": 189.7, "ωB97M-V in C-PCM": 196.4}, {"member": "water, helped by NH₃", "ωB97M-V": 152.9, "PBE0-D3(BJ)": 140.7, "r²SCAN-D4": 128.0, "LC-ωPBE-D3(BJ)": 153.7, "ωB97M-V in C-PCM": 156.4}, {"member": "OH⁻ with N(CH₃)₄⁺", "ωB97M-V": 110.1, "PBE0-D3(BJ)": 106.8, "r²SCAN-D4": 105.3, "LC-ωPBE-D3(BJ)": 118.0, "ωB97M-V in C-PCM": 106.9}, {"member": "NH₂O⁻", "ωB97M-V": 138.6, "PBE0-D3(BJ)": 140.5, "r²SCAN-D4": 129.3, "LC-ωPBE-D3(BJ)": 150.5, "ωB97M-V in C-PCM": 145.6}, {"member": "H₂O₂, as an oxidant", "ωB97M-V": 174.1, "PBE0-D3(BJ)": 164.4, "LC-ωPBE-D3(BJ)": 196.4, "ωB97M-V in C-PCM": 179.6}, {"member": "HO₂⁻, as an oxidant", "ωB97M-V": 126.0, "PBE0-D3(BJ)": 120.3, "r²SCAN-D4": 91.3, "LC-ωPBE-D3(BJ)": 163.4, "ωB97M-V in C-PCM": 114.5}, {"member": "peracetic acid, as an oxidant", "ωB97M-V": 150.0, "PBE0-D3(BJ)": 130.0, "r²SCAN-D4": 94.1, "LC-ωPBE-D3(BJ)": 176.0, "ωB97M-V in C-PCM": 173.4}, {"member": "H₂O₂ with HF, as an oxidant", "ωB97M-V": 165.2, "PBE0-D3(BJ)": 141.7, "r²SCAN-D4": 101.3, "LC-ωPBE-D3(BJ)": 192.1, "ωB97M-V in C-PCM": 174.1}, {"member": "H₂O₂ with F⁻, as an oxidant", "ωB97M-V": 177.7, "PBE0-D3(BJ)": 165.5, "r²SCAN-D4": 133.7, "LC-ωPBE-D3(BJ)": 205.7, "ωB97M-V in C-PCM": 166.1}, {"member": "H₂O₂ with NH₃, as an oxidant", "ωB97M-V": 140.1, "PBE0-D3(BJ)": 124.8, "r²SCAN-D4": 91.9, "LC-ωPBE-D3(BJ)": 164.3, "ωB97M-V in C-PCM": 155.6}, {"member": "H₂O₂ with HCl, as an oxidant", "ωB97M-V": 145.5, "PBE0-D3(BJ)": 128.6, "r²SCAN-D4": 93.4, "LC-ωPBE-D3(BJ)": 172.5, "ωB97M-V in C-PCM": 153.5}, {"member": "peracetic acid with HF, as an oxidant", "ωB97M-V": 151.5, "PBE0-D3(BJ)": 130.7, "r²SCAN-D4": 98.8, "LC-ωPBE-D3(BJ)": 177.0, "ωB97M-V in C-PCM": 162.5}, {"member": "H₂SO₅, as an oxidant", "ωB97M-V": 142.5, "PBE0-D3(BJ)": 124.6, "r²SCAN-D4": 95.8, "LC-ωPBE-D3(BJ)": 163.5, "ωB97M-V in C-PCM": 157.8}, {"member": "ClO⁻, as an oxidant", "ωB97M-V": 111.9, "PBE0-D3(BJ)": 101.5, "r²SCAN-D4": 76.8, "LC-ωPBE-D3(BJ)": 139.8, "ωB97M-V in C-PCM": 114.7}]}, {"quantity": "the free energy of the whole reaction with the neutral reagent, between separate molecules with no explicit water at 25 °C, in kJ/mol", "methods_and_checks": ["Each cluster is a free molecule, whose name gives the bond that breaks after a dash, or as atoms 1 and 2 of its SMILES, and one step's rate isn't a film's etch rate. The functionals' values are def2-TZVPD single points by PySCF 2.15.1, in SMD water unless another continuum is named, on B3LYP-D4's structures, which a learned potential proposed, and with B3LYP-D4's vibrations. Any CCSD(T) is Psi4 1.11's DLPNO, with MP2's correction to the basis limit and ωB97M-V's solvation. The separate reactants are the cluster alone, and the etchant with its waters, each at 1 mol/L but for water, which is pure.", "Against eight measured equilibria, ωB97M-V's net reactions are 28 kJ/mol (109%) too favourable for the four in which HF replaces a borate's OH, and 6 (47%) off on average for the rest.", {"for": ["HF"], "about": "Against the NBS tables (Wagman et al., J. Phys. Chem. Ref. Data 11, Suppl. 2, 1982), ωB97M-V in SMD hydrates a lone HF 14 kJ/mol (43%) too weakly, and a water 4 kJ/mol (16%) too strongly, which by itself makes the side with HF too high."}], "members": [{"member": "water", "ωB97M-V": 22.0, "PBE0-D3(BJ)": 34.6, "r²SCAN-D4": 22.4, "LC-ωPBE-D3(BJ)": 29.0, "ωB97M-V in C-PCM": 23.1}, {"member": "HF", "ωB97M-V": -11.3, "PBE0-D3(BJ)": 4.4, "r²SCAN-D4": -10.9, "LC-ωPBE-D3(BJ)": -2.8, "ωB97M-V in C-PCM": -5.8}, {"member": "H₂O₂, as an oxidant", "ωB97M-V": -328.9, "PBE0-D3(BJ)": -312.3, "r²SCAN-D4": -323.1, "LC-ωPBE-D3(BJ)": -325.6, "ωB97M-V in C-PCM": -322.5}, {"member": "peracetic acid, as an oxidant", "ωB97M-V": -332.3, "PBE0-D3(BJ)": -313.3, "r²SCAN-D4": -316.9, "LC-ωPBE-D3(BJ)": -330.0, "ωB97M-V in C-PCM": -323.9}, {"member": "H₂SO₅, as an oxidant", "ωB97M-V": -351.1, "PBE0-D3(BJ)": -334.4, "r²SCAN-D4": -337.7, "LC-ωPBE-D3(BJ)": -351.3, "ωB97M-V in C-PCM": -343.7}], "agreement": {"margin": 4.0, "all methods": {"on_each_member's_sign": {"agree": 4, "disagree": 1}, "on_each_pair's_order": {"agree": 9, "disagree": 1}}, "PBE0-D3(BJ) against ωB97M-V": {"on_each_member's_sign": {"agree": 4, "disagree": 1}, "on_each_pair's_order": {"agree": 9, "disagree": 0, "too_close_to_tell": 1}, "mean_difference": 16.1, "mean_absolute_difference_as_percent_of_the_mean_size": 7.7, "mean_absolute_difference_in_changes_between_members_as_percent_of_their_mean_size": 1.3}, "r²SCAN-D4 against ωB97M-V": {"on_each_member's_sign": {"agree": 5, "disagree": 0}, "on_each_pair's_order": {"agree": 9, "disagree": 0, "too_close_to_tell": 1}, "mean_difference": 7.08, "mean_absolute_difference_as_percent_of_the_mean_size": 3.4, "mean_absolute_difference_in_changes_between_members_as_percent_of_their_mean_size": 4.0}, "LC-ωPBE-D3(BJ) against ωB97M-V": {"on_each_member's_sign": {"agree": 4, "disagree": 0, "too_close_to_tell": 1}, "on_each_pair's_order": {"agree": 9, "disagree": 0, "too_close_to_tell": 1}, "mean_difference": 4.18, "mean_absolute_difference_as_percent_of_the_mean_size": 2.0, "mean_absolute_difference_in_changes_between_members_as_percent_of_their_mean_size": 2.1}, "ωB97M-V in C-PCM against ωB97M-V": {"on_each_member's_sign": {"agree": 5, "disagree": 0}, "on_each_pair's_order": {"agree": 9, "disagree": 0, "too_close_to_tell": 1}, "mean_difference": 5.76, "mean_absolute_difference_as_percent_of_the_mean_size": 2.8, "mean_absolute_difference_in_changes_between_members_as_percent_of_their_mean_size": 1.5}}}]}